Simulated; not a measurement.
{"formula": "CrPd6Zn", "space_group": "P4/mmm", "property": "magnetic ground state among collinear orders", "method": {"name": "r²SCAN", "program": "dft", "known_error": "On metals of V to Ni other than oxides and halides in our tests, it told rightly whether a magnet has a net moment or is an antiferromagnet in 82 of 96, made strong magnets' net moments 14% too large on average, and gave moments to 13 of 22 that have no magnetic order. Its competing phases and elements may have used any of our builds. Put on one zero, their energies agreed within 0.13 meV per atom in nine of ten, but about one magnetic run in fifty ended in another state."}, "notes": ["The moments are spins alone, and a site's is that within a sphere whose radius is about 0.4 of its atom's shortest bond.", "r²SCAN puts the magnetic metals Cr, Fe and Co too low in energy beside many of their compounds, so one that has been made can seem unstable, most of all where that element is among its competing phases.", "Plain r²SCAN's moments in the antiferromagnetic metals that we tested were about right where the measured ones are large, but 1 to 2 μB too high where those are about 2 μB or less. Plain r²SCAN also gives moments, small or large, to many metals that have no magnetic order."], "caution": "Some of these results are doubtful; see the notes after them.", "values": {"magnetic_order": "antiferromagnetic", "kind_of_order_is_decided_in_this_method": true, "net_moment_μB_per_formula_unit": 0.0, "site_moments_μB": {"Cr": [3.32, -3.32]}, "list_of_orders": [{"order": "the ground state's order (spins opposed in all of the Cr–Cr pairs at 3.88 Å and all at 7.78 Å)", "energy_meV_per_magnetic_atom": -179}, {"order": "spins opposed in all of the Cr–Cr pairs at 3.88 Å and none at 7.78 Å", "energy_meV_per_magnetic_atom": -140}, {"order": "spins opposed in half of the Cr–Cr pairs at 3.88 Å and none at 7.78 Å", "energy_meV_per_magnetic_atom": -90}, {"order": "spins opposed in half of the Cr–Cr pairs at 3.88 Å and all at 7.78 Å", "energy_meV_per_magnetic_atom": -78}, {"order": "parallel spins", "energy_meV_per_magnetic_atom": 0}]}, "structure": {"cell": {"a": 3.883, "c": 7.755}, "sites": [["Cr", "1a", 0, 0, 0], ["Pd", "1c", 0.5, 0.5, 0], ["Pd", "1d", 0.5, 0.5, 0.5], ["Pd", "4i", 0, 0.5, 0.2501], ["Zn", "1b", 0, 0, 0.5]], "relaxed_in": "r²SCAN", "starting_structure": "a calculated one from the Alexandria database"}, "ground_state": {"method": "r²SCAN", "program": "dft", "energy_above_hull_meV_per_atom": 14}, "notes_on_the_results": {"notes": ["By their coarse meshes of k-points, the list's energies can be several meV off.", "Spins are opposed in all of the Cr–Cr pairs at 3.88 Å and in none at 5.49 Å. The spins form alternating (111) layers, 2.6 Å apart.", "This is the lowest state found from six collinear starts. The list's distances and energies, per Cr, are from rougher runs with fewer k-points, on the structure relaxed from parallel spins. With the two compared states relaxed and with the full k-points, this state lies 160 meV per Cr below parallel spins. The list leaves out further states, from −50 up."]}}